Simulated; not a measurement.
{"molecule": "Cu(acac)(PMe3)", "what": "How (acetylacetonato)(trimethylphosphine)copper ionises, takes up an electron and breaks into ions, in the gas", "formula": "C8H16CuO2P", "ligands": {"acac": "acetylacetonato", "PMe3": "trimethylphosphine"}, "about": "Each species is calculated as one molecule in vacuum, in its lowest form found. Molecules are chosen to fill series, and some have never been made.", "series": ["The ions of Cu(PMe3)X, in the gas", "The ions of Cu(acac)L (L neutral), in the gas", "Ions by the loss of X from Cu(PMe3)X, in the gas", "Ions by the loss of acac from Cu(acac)L (L neutral), in the gas", "Ions by the loss of PMe3 from Cu(PMe3)X, in the gas", "Ions by the loss of L from Cu(acac)L (L neutral), in the gas"], "method": {"program": "PySCF 2.15.1, with density fitting. Our own code converges most of its orbitals, by direct minimisation, moves the atoms, and does some of its sums in a faster order.", "structures": "Relaxed in ωB97X-D3(BJ) and def2-TZVP (def2-SVP on C and H past 12 atoms), with core potentials beyond Kr, and with diffuse s and p functions for an anion. Differences of its forces gave the harmonic vibrations. Hirshfeld's charges and spins rest on spherical, spin-restricted Hartree–Fock atoms in their ground configurations, with fractional fillings.", "search": "A neutral's shapes, conformers and spins were searched with the learned potential OrbMol-v2, and then with DFT. Each ion was relaxed in its likely spins, first in def2-SVP, from the neutral's structure, from forms that the potential proposed and, with up to 8 atoms, from stretched and bent ones. It's the lowest form that any start reached, even if its bonds changed. Other isomers weren't searched for, and may lie lower.", "energies": "Differences of single points on those structures, with all electrons and scalar relativity (X2C), in x2c-TZVPPall with diffuse s, p and d functions (on H, x2c-TZVPall with a diffuse s). Each electronic state is the lowest found in ωB97X-D3(BJ), and the other methods start from it. Open shells are unrestricted, and so is a singlet where that was found to lower it. The main method is ωB97M-V, whose VV10 term is added after convergence, and B2GP-PLYP is a double hybrid. Each species has the spin that is lowest in ωB97M-V, unless all three other functionals put another lower. PBE0, and r²SCAN more so, tend to spread a hole or an extra electron too widely, which makes such ions too stable. An anion counts only if it holds its electron, in ωB97M-V and at its own structure, since the energy of one that doesn't depends on the basis.", "shared_terms": "Every method's value includes the same spin–orbit shift, from two-component X2C with Boettger's screening, in a split-valence basis, with 30% exact and 70% non-collinear Slater exchange, whose spin part is scaled where a transition metal's spin would otherwise change. In tests that scaling itself lowered a state by up to 0.14 eV (2% of an ionisation energy), and which states had it isn't recorded. The shift can also miss much of a degenerate level's lowering, which matters most in small radicals of heavy metals. Adiabatic values and thresholds are for 0 K, with the same unscaled zero-point energies. Vertical ones have none. An affinity is positive where the anion lies below the neutral.", "neutrals_whose_search_was_refined_in_PBE0-D3(BJ)_in_dft": ["Cu(acac)(PMe3)", "acac", "Cu(acac)", "PMe3"]}, "checks_against_measurements": ["On 24 measured vertical ionisation energies of transition metals' compounds (d⁰ and d¹⁰ halides and oxides, metallocenes and two carbonyls), ωB97M-V is off by a mean of 0.22 eV (2.3%), which passes the limit of 5% that was set beforehand, as do its trends. It had no case like this one, so this counts as unchecked.", "On 23 measured adiabatic ionisation energies of transition metals' compounds (small oxides, carbonyls, Cp compounds and three monofluorides), ωB97M-V is off by a mean of 0.22 eV (2.9%), which passes the limit of 5% that was set beforehand, as do its trends. It had no case like this one, so this counts as unchecked.", "On 16 measured thresholds of dissociative ionisation (of halomethanes, three hydrides and three carbonyls), ωB97M-V is off by a mean of 0.25 eV (2.1%), which passes the limit of 3% that was set beforehand, as do its trends. It had no case like this one, so this counts as unchecked.", "Vertical affinities and the other thresholds have no check of their own."], "check_of_the_search": "120 of these molecules, of up to 25 atoms, were drawn at random and calculated again from other starts, with twice the search. Of 63 main-group ones, 59 kept their ionisation energies and adiabatic affinity within 0.05 eV (about 0.5% of an ionisation energy), and in 1 a value changed by over 0.2 eV or only one search found the ion. Of 57 with a transition metal, 54 kept their ionisation energies and adiabatic affinity within 0.05 eV (about 0.5% of an ionisation energy), and in none a value changed by over 0.2 eV or only one search found the ion.", "check_in_a_second_code": "Psi4 1.11 repeated ωB97M-V's single points for 56 small molecules drawn at random, from its own first guess and with no search for the electronic state. Of 99 adiabatic ionisation energies and affinities, 88 agree within 0.02 eV (about 0.2% of an ionisation energy, or 1% of an affinity), and 9 differ by over 0.1 eV. In 8 of those Psi4's total energies are the higher, as they would be if it stopped in a higher state. The median difference is 0.3 meV. ", "doubts": ["Some of these results are doubtful; see the notes after them."], "ionisation": {"vertical_ionisation_energy": {"eV": {"ωB97M-V": 7.23, "PBE0-D3(BJ)": 6.94, "r²SCAN-D4": 6.76, "B2GP-PLYP-D3(BJ)": 8.11}, "agreement": "They agree on its sign, and span 1.35 eV (19% of ωB97M-V's).", "of_which_eV": {"spin–orbit": -0.01}}, "adiabatic_ionisation_energy": {"eV": {"ωB97M-V": 6.62, "PBE0-D3(BJ)": 6.39, "r²SCAN-D4": 6.33, "B2GP-PLYP-D3(BJ)": 7.31}, "agreement": "They agree on its sign, and span 0.98 eV (15% of ωB97M-V's).", "of_which_eV": {"zero-point": 0.04, "spin–orbit": 0.0}}, "the_ion's_relaxation_from_the_neutral's_structure_in_ωB97M-V_eV": -0.65, "the_orbital_that_is_emptied_in_ωB97M-V": {"percent_on": {"Cu 3d": 54, "O 2p": 34, "C 2p": 7}, "rms_radius_Å": 1.7, "without_that_electron_it_is_a": "doublet"}}, "attachment": {"notes": ["At the neutral's structure, Cu(acac)(PMe3)⁻ isn't bound in these calculations, so no vertical affinity is given.", "The lowest form found of Cu(acac)(PMe3)⁻ doesn't hold its electron in ωB97M-V.", "With its dipole of 3.8 D in ωB97M-V, the neutral may hold an electron very weakly at its own structure, farther out than these bases reach."]}, "breaking": {"a_threshold_is": "The least energy that an electron has to bring, for two parts at rest in their lowest forms. An ion can appear later than that, since no barrier or rate of breaking is calculated, and attachment happens only at the molecule's resonances, which aren't calculated either. A negative threshold means that the step gives out energy. To break a bond into neutrals or an ion pair, an electron usually has to excite the molecule first, which can take several eV more than the energy given. Only the breaks that are listed were calculated, and another, such as one within a ligand or the loss of H2 or HX, may need less.", "breaks": [{"parts": [{"species": "Cu(PMe3)", "name": "(trimethylphosphine)copper", "spins": {"Cu(PMe3)": "doublet", "Cu(PMe3)⁺": "singlet", "Cu(PMe3)⁻": "singlet"}, "in_ωB97M-V_eV": {"adiabatic ionisation energy": 5.02, "adiabatic electron affinity, to Cu(PMe3)⁻ (as loosely held pieces)": 0.57}, "notes": ["Cu(PMe3)⁻ has 1 stretched or broken Cu–P bond (4.77 Å). Without the long bond, its pieces are Cu (Hirshfeld charge -0.82) and C3H9P (Hirshfeld charge -0.17).", "In the search's def2-SVP, the lowest form with the neutral's bonds is a triplet 1.3 eV higher, which may not be a minimum."]}, {"species": "acac", "name": "the neutral radical of the acetylacetonato ligand", "spins": {"acac": "doublet", "acac⁺": "singlet", "acac⁻": "singlet"}, "in_ωB97M-V_eV": {"adiabatic ionisation energy, to acac⁺ (rearranged)": 8.28, "adiabatic electron affinity": 2.71}, "notes": ["acac⁺ has 1 new O–C contact at a bonding distance (1.54 Å).", "In the search's def2-SVP, the lowest form with the neutral's bonds is a triplet 1.3 eV higher, which may not be a minimum."]}], "thresholds": [{"bond dissociation energy at 0 K": "Cu(acac)(PMe3) → Cu(PMe3) + acac", "eV": {"ωB97M-V": 4.36, "PBE0-D3(BJ)": 4.24, "r²SCAN-D4": 4.41, "B2GP-PLYP-D3(BJ)": 4.58}, "agreement": "They agree on its sign, and span 0.34 eV (8% of ωB97M-V's).", "of_which_eV": {"zero-point": -0.11, "spin–orbit": 0.0}}, {"dissociative ionisation": "e⁻ + Cu(acac)(PMe3) → Cu(PMe3)⁺ + acac + 2 e⁻", "eV": {"ωB97M-V": 9.38, "PBE0-D3(BJ)": 9.34, "r²SCAN-D4": 9.71, "B2GP-PLYP-D3(BJ)": 9.66}, "agreement": "They agree on its sign, and span 0.37 eV (4% of ωB97M-V's).", "of_which_eV": {"zero-point": -0.08, "spin–orbit": 0.0}, "dissociation_energy_of_Cu(acac)(PMe3)⁺_into_these_in_ωB97M-V_eV": 2.76}, {"dissociative ionisation": "e⁻ + Cu(acac)(PMe3) → Cu(PMe3) + acac⁺ (rearranged) + 2 e⁻", "eV": {"ωB97M-V": 12.65, "PBE0-D3(BJ)": 12.61, "r²SCAN-D4": 12.83, "B2GP-PLYP-D3(BJ)": 12.89}, "agreement": "They agree on its sign, and span 0.28 eV (2% of ωB97M-V's).", "of_which_eV": {"zero-point": -0.08, "spin–orbit": 0.0}, "dissociation_energy_of_Cu(acac)(PMe3)⁺_into_these_in_ωB97M-V_eV": 6.02}, {"dissociative attachment": "e⁻ + Cu(acac)(PMe3) → Cu(PMe3)⁻ (as loosely held pieces) + acac", "eV": {"ωB97M-V": 3.79, "PBE0-D3(BJ)": 3.72, "r²SCAN-D4": 4.02, "B2GP-PLYP-D3(BJ)": 4.13}, "agreement": "They agree on its sign, and span 0.41 eV (11% of ωB97M-V's).", "of_which_eV": {"zero-point": -0.13, "spin–orbit": 0.0}}, {"dissociative attachment": "e⁻ + Cu(acac)(PMe3) → Cu(PMe3) + acac⁻", "eV": {"ωB97M-V": 1.65, "PBE0-D3(BJ)": 1.55, "r²SCAN-D4": 1.7, "B2GP-PLYP-D3(BJ)": 1.77}, "agreement": "They agree on its sign, and span 0.22 eV (13% of ωB97M-V's).", "of_which_eV": {"zero-point": -0.1, "spin–orbit": 0.0}}, {"ion pair": "e⁻ + Cu(acac)(PMe3) → Cu(PMe3)⁺ + acac⁻ + e⁻", "eV": {"ωB97M-V": 6.67, "PBE0-D3(BJ)": 6.66, "r²SCAN-D4": 7.01, "B2GP-PLYP-D3(BJ)": 6.85}, "agreement": "They agree on its sign, and span 0.35 eV (5% of ωB97M-V's).", "of_which_eV": {"zero-point": -0.07, "spin–orbit": 0.0}}]}, {"parts": [{"species": "Cu(acac)", "name": "(acetylacetonato)copper", "spins": {"Cu(acac)": "singlet", "Cu(acac)⁺": "doublet", "Cu(acac)⁻": "doublet"}, "in_ωB97M-V_eV": {"adiabatic ionisation energy": 7.74, "adiabatic electron affinity": 0.3}}, {"species": "PMe3", "name": "trimethylphosphine", "spins": {"PMe3": "singlet", "PMe3⁺": "doublet"}, "in_ωB97M-V_eV": {"adiabatic ionisation energy": 7.79}, "notes": ["No form of PMe3⁻ was found that holds its electron and lies less than 1 eV above PMe3, in ωB97X-D3(BJ) and without zero-point energy."]}], "thresholds": [{"bond dissociation energy at 0 K": "Cu(acac)(PMe3) → Cu(acac) + PMe3", "eV": {"ωB97M-V": 1.73, "PBE0-D3(BJ)": 1.87, "r²SCAN-D4": 2.11, "B2GP-PLYP-D3(BJ)": 1.95}, "agreement": "They agree on its sign, and span 0.38 eV (22% of ωB97M-V's).", "of_which_eV": {"zero-point": -0.04, "spin–orbit": 0.0}}, {"dissociative ionisation": "e⁻ + Cu(acac)(PMe3) → Cu(acac)⁺ + PMe3 + 2 e⁻", "eV": {"ωB97M-V": 9.47, "PBE0-D3(BJ)": 9.35, "r²SCAN-D4": 9.36, "B2GP-PLYP-D3(BJ)": 10.36}, "agreement": "They agree on its sign, and span 1.01 eV (11% of ωB97M-V's).", "of_which_eV": {"zero-point": -0.04, "spin–orbit": 0.0}, "dissociation_energy_of_Cu(acac)(PMe3)⁺_into_these_in_ωB97M-V_eV": 2.85}, {"dissociative ionisation": "e⁻ + Cu(acac)(PMe3) → Cu(acac) + PMe3⁺ + 2 e⁻", "eV": {"ωB97M-V": 9.53, "PBE0-D3(BJ)": 9.45, "r²SCAN-D4": 9.62, "B2GP-PLYP-D3(BJ)": 9.63}, "agreement": "They agree on its sign, and span 0.18 eV (2% of ωB97M-V's).", "of_which_eV": {"zero-point": -0.06, "spin–orbit": 0.0}, "dissociation_energy_of_Cu(acac)(PMe3)⁺_into_these_in_ωB97M-V_eV": 2.9}, {"dissociative attachment": "e⁻ + Cu(acac)(PMe3) → Cu(acac)⁻ + PMe3", "eV": {"ωB97M-V": 1.44, "PBE0-D3(BJ)": 1.46, "r²SCAN-D4": 1.59, "B2GP-PLYP-D3(BJ)": 1.68}, "agreement": "They agree on its sign, and span 0.24 eV (17% of ωB97M-V's).", "of_which_eV": {"zero-point": -0.09, "spin–orbit": 0.0}}, {"ion pair": "e⁻ + Cu(acac)(PMe3) → Cu(acac)⁻ + PMe3⁺ + e⁻", "eV": {"ωB97M-V": 9.23, "PBE0-D3(BJ)": 9.04, "r²SCAN-D4": 9.11, "B2GP-PLYP-D3(BJ)": 9.36}, "agreement": "They agree on its sign, and span 0.32 eV (3% of ωB97M-V's).", "of_which_eV": {"zero-point": -0.11, "spin–orbit": 0.0}}]}], "notes": ["In ωB97M-V the lowest dissociative ionisation here is e⁻ + Cu(acac)(PMe3) → Cu(PMe3)⁺ + acac + 2 e⁻, at 9.38 eV. Another is lower in r²SCAN-D4 and B2GP-PLYP-D3(BJ).", "In ωB97M-V the lowest dissociative attachment here is e⁻ + Cu(acac)(PMe3) → Cu(acac)⁻ + PMe3, at 1.44 eV. It's the lowest in the other methods too."]}, "structures": [{"species": "Cu(acac)(PMe3)", "spin": "singlet", "in_ωB97X-D3(BJ)": {"parts": [{"part": "Cu", "count": 1, "Hirshfeld_charge_e": 0.29}, {"part": "acac", "count": 1, "distances_Å": {"Cu–O": [1.985, 1.985]}, "Hirshfeld_charge_e": -0.48}, {"part": "PMe3", "count": 1, "distances_Å": {"Cu–P": 2.158}, "Hirshfeld_charge_e": 0.2}], "angles_degrees": {"O–Cu–O": [95], "O–Cu–P": [132, 133]}, "zero_point_energy_eV": 6.213, "atoms_Å": "Cu 0.000 0.000 0.000; C 0.494 -1.013 4.114; C -0.162 -0.584 2.815; O 0.610 -0.540 1.811; C -1.539 -0.274 2.827; C -2.306 0.142 1.718; C -3.780 0.432 1.928; O -1.888 0.305 0.533; H 1.317 -0.320 4.345; H 0.938 -2.011 3.976; H -0.208 -1.040 4.959; H -2.058 -0.365 3.782; H -4.370 -0.219 1.264; H -4.102 0.280 2.967; H -3.986 1.471 1.629; C 1.037 -1.329 -2.903; P 1.034 0.184 -1.886; C 2.806 0.601 -1.804; C 0.393 1.434 -3.047; H 0.000 -1.623 -3.120; H 1.513 -2.145 -2.341; H 1.578 -1.176 -3.850; H 2.929 1.570 -1.297; H 3.259 0.657 -2.806; H 3.329 -0.160 -1.207; H 0.966 1.448 -3.988; H 0.444 2.427 -2.577; H -0.662 1.216 -3.264"}}, {"species": "Cu(acac)(PMe3)⁺", "spin": "doublet", "⟨S²⟩_in_ωB97M-V": 0.75, "spins_relaxed": ["doublet", "quartet"], "starts_relaxed": {"by the learned potential": 26, "by DFT": 4}, "in_ωB97X-D3(BJ)": {"parts": [{"part": "Cu", "count": 1, "Hirshfeld_charge_e": 0.61, "Hirshfeld_spin": 0.65}, {"part": "acac", "count": 1, "distances_Å": {"Cu–O": [1.825, 1.882]}, "Hirshfeld_charge_e": -0.07, "Hirshfeld_spin": 0.29}, {"part": "PMe3", "count": 1, "distances_Å": {"Cu–P": 2.262}, "Hirshfeld_charge_e": 0.46, "Hirshfeld_spin": 0.07}], "angles_degrees": {"O–Cu–O": [99], "O–Cu–P": [95, 166]}, "zero_point_energy_eV": 6.255, "atoms_Å": "Cu 0.000 0.000 0.000; C -1.742 -0.208 -3.762; C -1.455 -0.523 -2.320; O -0.535 0.211 -1.791; C -2.161 -1.541 -1.665; C -1.971 -1.919 -0.326; C -2.780 -3.025 0.282; O -1.117 -1.368 0.460; H -0.821 -0.347 -4.349; H -2.537 -0.840 -4.174; H -2.031 0.851 -3.848; H -2.914 -2.079 -2.239; H -2.098 -3.805 0.654; H -3.488 -3.463 -0.432; H -3.328 -2.630 1.152; C 2.770 1.279 -1.330; P 1.550 1.646 -0.050; C 2.472 1.989 1.466; C 0.762 3.195 -0.542; H 3.340 0.378 -1.058; H 3.465 2.123 -1.450; H 2.248 1.095 -2.279; H 1.779 2.277 2.269; H 3.022 1.090 1.782; H 3.187 2.807 1.297; H 0.214 3.034 -1.481; H 1.519 3.980 -0.688; H 0.052 3.518 0.233"}}], "notes_on_the_results": {"doubts": ["The double hybrid lies 0.89 eV outside the other functionals' range for e⁻ + Cu(acac)(PMe3) → Cu(acac)⁺ + PMe3 + 2 e⁻ (and over 0.6 eV for the adiabatic ionisation energy and the vertical ionisation energy). Either side may be wrong, as where one determinant describes a species badly."]}, "run_times": ["ωB97X-D3(BJ) relaxations of a neutral species, with its vibrations, and its single points in four functionals and with spin–orbit coupling, and its ions at that structure, its Hartree–Fock orbitals and its dipole in small fields, in PySCF (28 atoms): 2,042 s on 16 vCPUs (AMD EPYC).", "search over the ions' shapes, conformers and spins, with the learned potential OrbMol-v2, 5 runs (13 to 28 atoms): 29 to 151 s each on 4 vCPUs (AMD EPYC).", "ωB97X-D3(BJ) relaxations of a cation, with its vibrations, and its single points in four functionals and with spin–orbit coupling, in PySCF (28 atoms): 3,572 s on 16 vCPUs (Intel Xeon).", "ωB97X-D3(BJ) relaxations of an anion, in PySCF (28 atoms): 3,919 s on 16 vCPUs (Intel Xeon).", "search over shapes, conformers and spins, with the learned potential OrbMol-v2 (14 atoms): 31 s on 4 vCPUs (AMD EPYC).", "ωB97X-D3(BJ) relaxations of a neutral species, with its vibrations, and its single points in four functionals and with spin–orbit coupling, and its ions at that structure, its Hartree–Fock orbitals and its dipole in small fields, in PySCF, 3 runs (14 to 15 atoms): 653 to 853 s each on 8 vCPUs (AMD EPYC, Intel Xeon).", "ωB97X-D3(BJ) relaxations of a cation, with its vibrations, and its single points in four functionals and with spin–orbit coupling, in PySCF, 3 runs (14 to 15 atoms): 266 to 1,081 s each on 8 vCPUs (AMD EPYC).", "ωB97X-D3(BJ) relaxations of an anion, with its vibrations, and its single points in four functionals and with spin–orbit coupling, in PySCF, 3 runs (14 to 15 atoms): 517 to 1,000 s each on 8 vCPUs (AMD EPYC, Intel Xeon).", "ωB97X-D3(BJ) relaxations of a neutral species, with its vibrations, and its single points in four functionals and with spin–orbit coupling, and its ions at that structure, its Hartree–Fock orbitals and its dipole in small fields, in PySCF (13 atoms): 248 s on 4 vCPUs (AMD EPYC).", "ωB97X-D3(BJ) relaxations of a cation, with its vibrations, and its single points in four functionals and with spin–orbit coupling, in PySCF (13 atoms): 298 s on 4 vCPUs (AMD EPYC).", "ωB97X-D3(BJ) relaxations of an anion, in PySCF (13 atoms): 48 s on 4 vCPUs (AMD EPYC)."]}